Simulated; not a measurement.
{"formula": "CuSbS2", "space_group": "Pnma", "property": "quasiparticle band gap", "method": {"name": "G₀W₀ from r²SCAN with the DFT code's correction for the incomplete basis, without phonons or spin–orbit coupling, but for the values that name the coupling", "program": "The DFT code, with the basis correction from", "known_error": "In our tests on 40 compounds of Cu, G₀W₀ from r²SCAN with the basis correction and the self-energy's diagonal alone missed 26 measured band gaps by 0.3 eV on average (by 14% in the median) and by 0.8 at worst, and was too wide in 6 and too narrow in 20. It lay from 0.19 eV below to 0.78 eV above the 14 measured optical gaps, which excitons can lower, and differed from them by 7% in the median. Spin–orbit coupling was included in those tests."}, "notes": ["For the gap with spin–orbit coupling, each band edge is moved as the coupling moves it in r²SCAN.", "Coordinates of k are in the reciprocal axes of the conventional cell."], "caution": "Some of these results are doubtful; see the notes after them.", "values": {"band_gap_eV": 1.59, "gap_type": "indirect, but nearly direct", "valence_top_at": "Γ", "conduction_bottom_at": "near k = (0.15, 0, 0)", "least_direct_gap_eV": 1.61, "least_direct_gap_at": "near k = (0.15, 0, 0)", "numerical_error_eV": 0.25, "quasiparticle_weight_at_valence_top": 0.7, "quasiparticle_weight_at_conduction_bottom": 0.78, "gap_between_the_same_states_in_r²SCAN_eV": 1.03, "gap_between_the_same_states_with_bare_exchange_eV": 9.3, "band_gap_with_spin_orbit_eV": 1.57, "least_direct_gap_with_spin_orbit_eV": 1.58}, "measured": ["Measured: band gap 1.5 eV (approximate).", "Measured: band gap 1.5 eV (direct, p-type).", "Measured: band gap 1.5 eV.", "Measured: smallest direct gap 1.6 eV (300 K, optical absorption).", "Measured: smallest direct gap 1.45 eV (powder, diffuse reflectance)."], "structure": {"cell": {"a": 6.045, "b": 3.772, "c": 14.41}, "sites": [["Cu", "4c", 0.2458, 0.25, 0.1736], ["Sb", "4c", 0.2738, 0.25, 0.9364], ["S", "4c", 0.1216, 0.25, 0.3224], ["S", "4c", 0.378, 0.25, 0.5986]], "relaxed_in": "r²SCAN+rVV10", "starting_structure": "a measured one from the Crystallography Open Database"}, "ground_state": {"method": "r²SCAN+rVV10", "program": "dft", "energy_above_hull_meV_per_atom": 2, "band_gap_eV": 0.98, "band_gap_with_spin_orbit_eV": 0.97, "magnetic_order": "none"}, "notes_on_the_results": {"notes": ["G₀W₀ starts from r²SCAN without rVV10, whose gap on this structure is 1.00 eV.", "At their nearest, the two edges' k-points lie 0.15 Å⁻¹ apart.", "Other k-points, in another valley or along a flat band, lie so near an edge in energy that whether the gap is direct is too close to tell. Taken at face value, the conduction band is 0.01 eV higher at a point near k = (0.49, 0.47, 0.47) than at a point near k = (0.15, 0, 0).", "In r²SCAN+rVV10 the conduction-band bottom is at a point near k = (0.49, 0.47, 0.47), where G₀W₀'s band is too near its own bottom to tell which is lower.", "On 18 k-points, with the screening and the empty bands cut off at 100 eV, G₀W₀'s gap is an unconverged 1.12 eV between the final edge states. Extrapolating the mesh, from 8 and 18 points, changes that by +0.04 eV. The DFT code's own correction for the incomplete basis, taken from two further runs on that finer mesh, one without it and one with it and with the program's own choice of bands and screening cutoff, changes it by +0.44 eV. An edge lies between the mesh's points, where the correction is interpolated. The numerical error is about ±0.25 eV, mostly from the basis. The basis's share of that error isn't measured for this crystal, but is taken as 40% of the correction, and at least 0.25 eV.", "The compact d levels of Cu converge very slowly with the basis in GW, so where they form a band edge, the gap rests on the DFT code's correction for that basis, and may be off by a few tenths of an eV.", "Spin–orbit coupling changes r²SCAN's gap by under 0.02 eV.", "As is usual, this G₀W₀ takes only the self-energy's diagonal, and linearises the quasiparticle equation. The weights Z are from the runs without the basis correction.", "The DFT code gives the quasiparticle levels and their correction for the basis, and our own scripts extrapolate them in k-points and interpolate them onto a denser mesh of k-points.", "The remaining notes are on the crystal's structure and ground state.", "Learned potentials relaxed some other structures of this formula and put them higher, and DFT didn't calculate them, so one may still be lower."]}, "run_times": {"this_property": ["G₀W₀@r²SCAN quasiparticle energies with their ground state (16 atoms, 8 k-points, 838 bands, 100 eV screening cutoff): 32 s on 4 vCPUs (AMD EPYC).", "G₀W₀@r²SCAN quasiparticle energies with their ground state (16 atoms, 18 k-points, 838 bands, 100 eV screening cutoff): 19 s on 16 vCPUs (AMD EPYC).", "r²SCAN+rVV10 single point with band energies (16 atoms, 30 k-points, bands at 7 k-points): 3 s on one H100 GPU.", "G₀W₀@r²SCAN quasiparticle energies without the basis correction, with their ground state (16 atoms, 18 k-points, 838 bands, 100 eV screening cutoff): 86 s on 4 vCPUs (Intel Xeon).", "G₀W₀@r²SCAN quasiparticle energies with the basis correction, with their ground state (16 atoms, 18 k-points, 524 bands, 100 eV screening cutoff): 71 s on 4 vCPUs (Intel Xeon).", "r²SCAN single point, 2 runs (16 atoms): 13 s (30 k-points) and 25 s (120 k-points) on 4 vCPUs (Intel Xeon).", "r²SCAN single point with band energies (16 atoms, 30 k-points, bands at 56 k-points): 8 s on 16 vCPUs (AMD EPYC).", "r²SCAN single point with band energies, 4 runs (16 atoms, 30 k-points): from 12 s (bands at 15 k-points) to 23 s (bands at 29 k-points) on 4 vCPUs, summing to 74 s.", "r²SCAN+SOC single point with band energies (16 atoms, 30 k-points, with a search for the band edges over many further k-points): 32 s on 16 vCPUs (Intel Xeon).", "r²SCAN single point with band energies (16 atoms, 30 k-points, bands at 3 k-points): 15 s on 4 vCPUs (Intel Xeon).", "r²SCAN+rVV10 single point with band energies (16 atoms, 30 k-points, bands at 3 k-points): 18 s on 4 vCPUs (Intel Xeon).", "Together these used 38 vCPU-minutes and 3 s of an H100."]}}